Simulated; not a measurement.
{"formula": "Sc5FeCu4", "space_group": "P4/mmm", "property": "relaxed structure and formation energy", "method": {"name": "r²SCAN", "program": "dft", "known_error": "On magnetic metals in our tests, it missed measured formation enthalpies by 0.08 eV per atom and volumes by 2% on average. Its competing phases and elements may have used any of our builds. Put on one zero, their energies agreed within 0.13 meV per atom in nine of ten, but about one magnetic run in fifty ended in another state."}, "notes": ["A learned potential took the relaxation's first steps, and DFT finished it. No distortion of lower symmetry was looked for, except any that an order of spins or orbitals brings, so the crystal may be unstable against one.", "The hull is built from a list of measured and predicted phases of these elements, in the same method. Most of those were relaxed by a learned potential and then loosely by DFT, which in a few left the potential's cell as it was.", "In our tests the cohesive energies of 22 transition metals missed by 0.4 eV per atom on average, and a compound carries its elements' errors in proportion.", "The states at the Fermi level are averaged over about 0.1 eV.", "A label such as Sc1 counts that element's sites, in the structure's order.", "The formation energy is relative to hcp Sc (ferromagnetic in r²SCAN, unlike the real metal; the moments lower that metal by about 40 meV per Sc atom), ferromagnetic bcc Fe and fcc Cu.", "Our list of phases has no other structure of this formula, so none was compared.", "r²SCAN puts the magnetic metals Cr, Fe and Co too low in energy beside many of their compounds, so one that has been made can seem unstable, most of all where that element is among its competing phases. In our tests, the formation energies of CoSb, Co₂P, Zr₂Co, HfCo₂, FeGe, FeSi and Cr₃Si lay about 0.1 to 0.2 eV per atom above measured ones, but those of Pt's alloys with Cr or Fe (CrPt₃, FePt, FePt₃ and Fe₃Pt) lay about as far below.", "r²SCAN can give a metal moments that are too large, or that the real one lacks, and can choose the wrong order."], "caution": "Some of these results are doubtful; see the notes after them.", "values": {"formation_energy_eV_per_atom": -0.195, "energy_above_hull_meV_per_atom": 49, "cohesive_energy_eV_per_atom": 4.23, "band_gap_eV": 0.0, "states_at_fermi_level_per_eV_per_atom": 0.82, "unenhanced_sommerfeld_coefficient_mJ_per_K2_per_mol_of_atoms": 1.92, "density_g_per_cm3": 5.25, "volume_Å3_per_atom": 16.93, "magnetic_order": "ferromagnetic", "kind_of_order_is_decided_in_this_method": false, "net_moment_μB_per_formula_unit": 1.31, "dimensions_of_bonding": 3, "is_polar": false, "nearest_neighbours_Å": {"Sc–Fe": 2.79, "Sc–Cu": 2.8}, "neighbours": {"Sc1": "8 Cu at 2.80 Å and 6 Sc (4 at 3.22 and 2 at 3.26 Å)", "Sc2": "8 Cu at 2.80 Å and 6 Sc (4 at 3.22, 1 at 3.26 and 1 at 3.30 Å)", "Sc3": "4 Fe at 2.79 Å, 4 Cu at 2.82 Å and 6 Sc (4 at 3.22, 1 at 3.24 and 1 at 3.30 Å)", "Fe": "8 Sc at 2.79 Å, 4 Fe at 3.22 Å and 2 Cu at 3.29 Å", "Cu1": "8 Sc at 2.80 Å and 6 Cu (4 at 3.22, 1 at 3.25 and 1 at 3.26 Å)", "Cu2": "8 Sc (4 at 2.80 and 4 at 2.82 Å), 5 Cu (4 at 3.22 and 1 at 3.25 Å) and 1 Fe at 3.29 Å"}, "lowest_mixture_of_other_formulas": [{"formula": "ScCu", "space_group": "Pm-3m", "share_of_atoms": 0.7, "formation_energy_eV_per_atom": -0.27, "structure_is_from": "the Materials Project"}, {"formula": "Sc2Cu", "space_group": "Pnma", "share_of_atoms": 0.15, "formation_energy_eV_per_atom": -0.205, "structure_is_by_analogy": true}, {"formula": "ScFe2", "space_group": "Fd-3m", "share_of_atoms": 0.15, "formation_energy_eV_per_atom": -0.164, "structure_is_from": "the Materials Project"}], "energy_above_that_mixture_meV_per_atom": 49}, "structure": {"cell": {"a": 3.218, "c": 16.346}, "sites": [["Sc", "1a", 0, 0, 0], ["Sc", "2g", 0, 0, 0.1993], ["Sc", "2g", 0, 0, 0.401], ["Fe", "1d", 0.5, 0.5, 0.5], ["Cu", "2h", 0.5, 0.5, 0.0996], ["Cu", "2h", 0.5, 0.5, 0.2986]], "relaxed_in": "r²SCAN", "before_relaxation": {"source": "a calculated one from the Alexandria database", "space_group": "P4/mmm", "cell": {"a": 3.212, "c": 16.31}, "sites": [["Sc", "1a", 0, 0, 0], ["Sc", "2g", 0, 0, 0.2036], ["Sc", "2g", 0, 0, 0.4087], ["Fe", "1d", 0.5, 0.5, 0.5], ["Cu", "2h", 0.5, 0.5, 0.1007], ["Cu", "2h", 0.5, 0.5, 0.3043]]}}, "notes_on_the_results": {"notes": ["The magnetic order is undecided, since the lowest states are too close to rank with confidence."]}, "run_times": {"relaxation_and_ground_state": ["The learned potential PET-OMat, first guess at the structure, which DFT may not use (10 atoms): 9 s on 4 vCPUs (AMD EPYC).", "r²SCAN single point, 6 runs (10 atoms): from 7 s (50 k-points, spin-polarised) to 36 s (484 k-points, spin-polarised) on 4 vCPUs (AMD EPYC), summing to 1.9 min.", "r²SCAN single point, 11 runs (spin-polarised): from 15 s (20 atoms, 144 k-points, light settings) to 78 s (40 atoms, 108 k-points, light settings) on 16 vCPUs (AMD EPYC), summing to 5.7 min.", "r²SCAN relaxation, 5 runs: from 11 s (10 atoms, 256 k-points, 6 steps) to 2.3 min (20 atoms, 242 k-points, spin-polarised, 10 steps) on 16 vCPUs (AMD EPYC), summing to 3.8 min.", "r²SCAN single point, 2 runs (10 atoms, spin-polarised, light settings): 75 s (288 k-points) and 4.5 min (256 k-points) on 4 vCPUs (AMD EPYC).", "r²SCAN single point with band energies (10 atoms, 484 k-points, bands at 145 k-points, spin-polarised): 22 s on 16 vCPUs (AMD EPYC).", "Together these used 3.1 vCPU-hours."]}}